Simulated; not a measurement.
{"formula": "ZrBr2", "space_group": "P-1", "property": "refractive index and optical absorption", "method": {"name": "r²SCAN+rVV10 by independent particles, moved to HSE06's gap, without excitons, local fields, phonons or spin–orbit coupling", "program": "dft", "known_error": "We have no test on magnets, and in our tests on 54 other crystals with direct gaps over 1.2 eV, it missed the refractive index measured below the gap by 3% on average."}, "notes": ["In a magnet one shift for all transitions is crude, and those within an ion's own shell, which colour many such crystals, are missing.", "The onsets share the error of HSE06's gap. We have no test on such magnets, and in our tests on 44 magnetic insulators of 3d metals HSE06 missed the measured gap by 0.7 eV on average.", "Coordinates of k are in the reciprocal axes of the conventional cell.", "The remaining notes are on the crystal's structure and ground state.", "r²SCAN+rVV10 can choose the wrong magnetic order, or give one to a crystal that really has none."], "caution": "Some of these results are doubtful; see the notes after them.", "structure": {"cell": {"a": 8.362, "b": 8.45, "c": 8.517, "alpha": 107.44, "beta": 107.61, "gamma": 107.09}, "sites": [["Zr", "2i", 0.0339, 0.1042, 0.3046], ["Zr", "2i", 0.1024, 0.3068, 0.0351], ["Zr", "2i", 0.2636, 0.0297, 0.0882], ["Br", "2i", 0.0796, 0.2315, 0.6859], ["Br", "2i", 0.151, 0.4612, 0.3804], ["Br", "2i", 0.2362, 0.6924, 0.0816], ["Br", "2i", 0.3134, 0.9238, 0.7774], ["Br", "2i", 0.379, 0.1473, 0.4501], ["Br", "2i", 0.4558, 0.3762, 0.1496]], "relaxed_in": "r²SCAN+rVV10", "starting_structure": "a calculated one from the Materials Project"}, "values": {"refractive_index_at_long_wavelengths": 2.81, "electronic_permittivity": 7.88, "refractive_index_at_589_nm": 3.03, "refractive_index_at_589_nm_by_polarisation": {"at 20° from a": 2.49, "at 36° from b": 3.03, "at 50° from c": 3.49}, "birefringence_at_long_wavelengths": 0.372, "birefringence_at_589_nm": 1.002, "abbe_number": null, "onset_of_direct_absorption_at_1_per_μm_eV": 1.11, "onset_above_band_gap_eV": 0.07, "onset_of_direct_absorption_at_10_per_μm_eV": 1.19, "direct_absorption_at_589_nm_per_μm": 4.3, "efficiency_of_an_ideal_solar_cell_0.5_μm_thick_by_direct_absorption_percent": 30.0}, "ground_state": {"method": "r²SCAN+rVV10", "program": "dft", "energy_above_hull_meV_per_atom": 60, "magnetic_order": "antiferromagnetic", "kind_of_order_is_decided_in_this_method": false}, "notes_on_the_results": {"notes": ["Every transition is moved up by 0.40 eV, which makes the least direct gap 1.11 eV, as in HSE06. The band gap in HSE06 is 1.05 eV, and without phonons nothing is absorbed between the two.", "The transition across r²SCAN+rVV10's least direct gap, at the zone-boundary point k = (0, 0.5, 0), is weak: its Kane energy 2|p|²/m is 0.11 eV, as a mean over polarisations. No transition at that point up to 3.0 eV higher has a mean Kane energy of 1 eV. But absorption is strong just above that gap, so the transition across the least direct gap doesn't describe the edge.", "The polarisations' onsets lie close together: their spread, from where one reaches 1 per μm to where all do, is 0.05 eV.", "Up to 8 eV, the mean ε₂, smoothed, has peaks of 6.1 at 1.3 eV, 6.1 at 2.9 eV and 5.5 at 4.6 eV.", "Light of 589 nm lies above the direct gap, so the index there is the real part of a complex one, which we haven't tested and which can change fast with the wavelength. The mean index rises by 0.5723 from 656 to 486 nm, for an Abbe number of 3.6, which doesn't count, since the crystal absorbs at or near those wavelengths.", "Sunlight (AM1.5G) offers 45.8 mA/cm² above the band gap of 1.05 eV, of which a film 500 nm thick on a mirror, with no reflection at its front, absorbs 43.2 by direct transitions. With only the radiative loss of a perfect absorber with that gap, a film's efficiency would be 30.0%.", "The remaining notes are on the crystal's structure and ground state.", "The crystal's relaxation began in space group R-3 with 18 atoms in the primitive cell, and didn't keep that symmetry.", "The crystal lies 60 meV per atom above another structure of this formula, one from our own calculations in space group R3m.", "Against the structure on which the magnetic orders were first compared, the lowest one's relaxation strains the crystal by up to 1.2% and shifts atoms by up to 0.23 Å.", "Where a spin is spread over several atoms, as here, the gap in r²SCAN+rVV10 was typically about half of HSE06's in our tests."]}, "run_times": {"this_property": ["HSE06 single point with band energies (18 atoms, 18 k-points, bands at 9 k-points, spin-polarised): 2.7 min on 16 vCPUs (AMD EPYC).", "r²SCAN+rVV10 single point with independent-particle optics, 2 runs (18 atoms, 96 k-points, spin-polarised): 4.1 min (1 k-point for the optics, 58 empty bands) and 30 min (119 empty bands) on 16 vCPUs (AMD EPYC).", "Together these used 9.9 vCPU-hours."]}}